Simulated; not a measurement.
{"formula": "BaHf2O5", "space_group": "C2/m", "property": "point defect", "of": {"defect": "Pr on Ba's site", "site": ["Ba", "4i", 0.1484, 0, 0.4995]}, "method": {"name": "HSE06 supercell at one k-point, with the atoms held where r²SCAN left them after a search in PBEsol, and corrected for its size, with the 4f electrons of Pr held in the core, as many as Pr³⁺ has", "program": "VASP 6.6.1, with our DFT code for the band gap and the permittivities, and pydefect 0.10.1 for the correction", "known_error": "This sort of defect wasn't checked systematically, but donors' levels deeper than 0.1 eV were 0.3 eV from measured ones on average, and anion vacancies' 0.5 eV; any level at which the 4f shell of Pr gains or loses an electron is missing, and so is any charge that needs one."}, "notes": ["Charges from +1 to −1 were calculated, in a supercell of 72 atoms whose images lie 9.8 Å apart. There, at one mean-value k-point, away from Γ, VASP relaxed eleven defect structures with PBEsol, and then, with r²SCAN, the best at each charge that the defect held. A relaxation stops, often at its first step in the second functional, once it is predicted to gain under 4 meV more in the first or 8 meV in the second, and that gain is counted. One that runs out of steps may have up to 50 meV left. The size correction (after Kumagai and Oba) uses a static permittivity of 19 to 35 by axis. Of two sites it is on the one that is lowest at a charge of +1, by 0.66 eV in PBEsol. Its other charges were started only there, and on another site its levels may differ.", "VASP then ran HSE06 on three of the defect's structures and on the perfect cell, with the atoms held. Those are the states that were stable in r²SCAN or might become so, and the hybrid hasn't tested any other charge. The valence-band top is the perfect cell's highest level, moved by r²SCAN's step from its k-point to the true top, and the gap of 5.1 eV is HSE06's by our DFT code. These values leave out spin–orbit coupling, which hardly changes the ground state's gap.", "The 4f electrons of Pr are held in the core, so any band edge, level or trapping that they would bring is left out.", "Only the nearest neighbours are listed, so longer bonds may be left out.", "The remaining notes are on the crystal's structure and ground state.", "The gap in r²SCAN is typically 20 to 30% too narrow, by our tests."], "caution": "Some of these results are doubtful; see the notes after them.", "values": {"host_band_gap_eV": 5.11, "stable_charges": [1, 0], "further_charges_may_be_stable": true, "transition_levels": [{"charges": "+1/0", "above_valence_band_eV": null, "below_conduction_band_eV": null}]}, "structure": {"cell": {"a": 18.239, "b": 4.098, "c": 9.808, "beta": 102.3}, "sites": [["Ba", "2a", 0, 0, 0], ["Ba", "4i", 0.1484, 0, 0.4995], ["Hf", "4i", 0.2919, 0, 0.1292], ["Hf", "4i", 0.3421, 0, 0.8177], ["Hf", "4i", 0.462, 0, 0.2918], ["O", "2d", 0, 0.5, 0.5], ["O", "4i", 0.0379, 0, 0.7226], ["O", "4i", 0.1765, 0, 0.1612], ["O", "4i", 0.2371, 0, 0.8993], ["O", "4i", 0.297, 0, 0.6213], ["O", "4i", 0.3501, 0, 0.3193], ["O", "4i", 0.3872, 0, 0.0605], ["O", "4i", 0.4489, 0, 0.8077]], "relaxed_in": "r²SCAN", "starting_structure": "a guess, made by putting other elements into another crystal's structure, and relaxing or resizing it with learned potentials"}, "ground_state": {"method": "r²SCAN", "program": "our DFT code", "energy_above_hull_meV_per_atom": 93, "magnetic_order": "none"}, "notes_on_the_results": {"notes": ["As the Fermi level rises through the gap, the defect's charge goes from +1 to 0. (+1/0) isn't settled: at a charge of 0, the study in r²SCAN, with self-interaction taken out, traps its electron, and the hybrid binds it less than that study does, and by under 0.6 eV if at all, on a structure from that study. It isn't known whether the defect can turn negative.", "Counting from the valence-band top, the study from r²SCAN's energies, in the same gap, has (+1/0) at 4.62 eV. That study's energy at a charge of 0 isn't plain r²SCAN's, whose self-interaction tends to spread a carrier. The trapped electron's energy is taken from its orbital, as calculated in the same structure without that carrier. Not all of that study's levels are settled.", "At a charge of +1, it has 5 O at 2.22 to 2.55 Å, where Ba had 5 O at 2.66 to 2.72 Å, and lies 0.5 Å off the site.", "With self-interaction taken out, the study in r²SCAN traps an electron 0.49 eV from the conduction-band bottom, at a charge of 0. Methods can differ by half an eV or more on such a carrier, even on one structure.", "These further numbers aren't settled. A state at a charge of 0 isn't counted, since a carrier is bound less than in r²SCAN with its self-interaction taken out. If it is counted, then by HSE06's own states, at +1 and 0, (+1/0) lies 0.22 eV below the conduction-band bottom. At a charge of 0 another structure lies 0.05 eV lower, but there a carrier has a wide orbital, which in so small a cell gains too much by exchange with itself.", "No starting structure put a second electron into the first one's distortion, so a state with two may lie lower than any here, which would deepen its level or add one.", "HSE06 often makes so wide a gap too narrow, by a few tenths of an eV or, in the widest, by over 2 eV, so levels may lie further from one edge or both than is given, and one just inside the true gap may be missed."]}, "run_times": {"this_property": ["Our DFT code, r²SCAN single point (24 atoms, 24 k-points): 13 s on 4 vCPUs (AMD EPYC).", "Our DFT code, HSE06 single point with band energies (24 atoms, 25 k-points, bands at 2 k-points): 3.7 min on 16 vCPUs (Intel Xeon).", "Our DFT code, r²SCAN single point with band energies (24 atoms, 60 k-points, bands at 4 k-points): 11 s on 16 vCPUs (AMD EPYC).", "Our DFT code, r²SCAN DFPT Γ-point phonons, permittivity and Born charges with their ground state (24 atoms, 24 k-points, further k-points of its own for the field's response): 95 s on 16 vCPUs (AMD EPYC).", "pydefect, finite-size charge corrections, 20 runs: 2 to 4 s each on 4 vCPUs (AMD EPYC), summing to 58 s.", "Its runs, timed or not, include those on the perfect crystal, and the semilocal search for the defect's structures."]}}